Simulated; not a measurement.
{"formula": "Be3Mn4Si3O12S", "space_group": "P-43n", "property": "magnetic order and moments", "units": {"net spin moment": "μB per formula unit", "spin moment of Mn": "μB"}, "notes": ["An atom's calculated moment is the spin within a sphere whose radius is about 0.4 of its shortest bond. That isn't what is measured: in an ionic crystal it leaves out part of the ion's spin, a tenth in one test. So no difference from a measured moment is worked out.", "A ground state's magnetic order is among collinear orders.", "A ground state's net spin moment is of the spins alone.", "A ground state's spin moment of Mn is of the spin within an atomic sphere.", "A hybrid's magnetic order is among a few collinear orders from r²SCAN's search.", "The starting structure is a calculated one from the Materials Project, with 46 atoms in the primitive cell.", "The ground states with a U are in r²SCAN+U (U = 1.7 eV on Mn) and PBE+U (U = 3.9 eV on Mn).", "Each ground state has the lowest of a few collinear magnetic orders, which needn't be the real crystal's.", "A method without structure_from relaxed the crystal itself. Its time sums all of its runs on this crystal, with any search of magnetic orders. A method with structure_from starts from that ground state, whose runs its time leaves out, and so does one with relaxed_again_from, which then relaxes the crystal by its own method. Runs on elements and free atoms, which many crystals share, are mostly left out too. Machines differ, so like runs' times can differ severalfold. K-points are counted before symmetry."], "caution": "Some of these results are doubtful; see the notes after them.", "calculated": {"the local density approximation": [{"method": "LDA", "program": "our DFT code", "qualified_as": {"net spin moment": "in its own antiferromagnetic order"}, "values": {"magnetic order": "antiferromagnetic", "net spin moment": 0.0, "spin moment of Mn": 3.76}, "vCPU_hours": 4.1, "longest_run": "Our DFT code, LDA single point with band energies (46 atoms, 5×5×5 k-mesh, bands at 71 k-points, spin-polarised): 4.7 min on 16 vCPUs (Intel Xeon)"}], "GGAs": [{"method": "AM05", "program": "VASP 6.6.1", "qualified_as": {"net spin moment": "in its own antiferromagnetic order"}, "values": {"magnetic order": "antiferromagnetic", "net spin moment": 0.0, "spin moment of Mn": 3.89}}, {"method": "BLYP", "program": "our DFT code", "qualified_as": {"net spin moment": "in its own antiferromagnetic order"}, "values": {"magnetic order": "antiferromagnetic", "net spin moment": 0.0, "spin moment of Mn": 3.97}, "vCPU_hours": 3.7, "longest_run": "Our DFT code, BLYP single point with band energies (46 atoms, 5×5×5 k-mesh, bands at 71 k-points, spin-polarised): 2.7 min on 16 vCPUs (Intel Xeon)"}, {"method": "PBE", "program": "our DFT code", "qualified_as": {"net spin moment": "in its own antiferromagnetic order"}, "values": {"magnetic order": "antiferromagnetic", "net spin moment": 0.0, "spin moment of Mn": 3.94}, "vCPU_hours": 4.2, "longest_run": "Our DFT code, PBE single point with band energies (46 atoms, 5×5×5 k-mesh, bands at 71 k-points, spin-polarised): 3.1 min on 16 vCPUs (Intel Xeon)"}, {"method": "PBEsol", "program": "our DFT code", "qualified_as": {"net spin moment": "in its own antiferromagnetic order"}, "values": {"magnetic order": "antiferromagnetic", "net spin moment": 0.0, "spin moment of Mn": 3.86}, "vCPU_hours": 4.7, "longest_run": "Our DFT code, PBEsol single point with band energies (46 atoms, 5×5×5 k-mesh, bands at 39 k-points, spin-polarised): 4.3 min on 16 vCPUs (Intel Xeon)"}, {"method": "revPBE", "program": "our DFT code", "qualified_as": {"net spin moment": "in its own antiferromagnetic order"}, "values": {"magnetic order": "antiferromagnetic", "net spin moment": 0.0, "spin moment of Mn": 3.99}, "vCPU_hours": 3.8, "longest_run": "Our DFT code, revPBE single point with band energies (46 atoms, 5×5×5 k-mesh, bands at 71 k-points, spin-polarised): 1.9 min on 16 vCPUs (AMD EPYC)"}, {"method": "RPBE", "program": "our DFT code", "qualified_as": {"net spin moment": "in its own antiferromagnetic order"}, "values": {"magnetic order": "antiferromagnetic", "net spin moment": 0.0, "spin moment of Mn": 4.01}, "vCPU_hours": 3.8, "longest_run": "Our DFT code, RPBE single point with band energies (46 atoms, 5×5×5 k-mesh, bands at 71 k-points, spin-polarised): 2.8 min on 16 vCPUs (Intel Xeon)"}], "GGAs with dispersion forces": [{"method": "BEEF-vdW", "program": "VASP 6.6.1", "qualified_as": {"net spin moment": "in its own antiferromagnetic order"}, "values": {"magnetic order": "antiferromagnetic", "net spin moment": 0.0, "spin moment of Mn": 4.03}}, {"method": "optB86b-vdW", "program": "VASP 6.6.1", "qualified_as": {"net spin moment": "in its own antiferromagnetic order"}, "values": {"magnetic order": "antiferromagnetic", "net spin moment": 0.0, "spin moment of Mn": 3.91}}, {"method": "optB88-vdW", "program": "VASP 6.6.1", "qualified_as": {"net spin moment": "in its own antiferromagnetic order"}, "values": {"magnetic order": "antiferromagnetic", "net spin moment": 0.0, "spin moment of Mn": 3.92}}, {"method": "PBE+D3", "program": "our DFT code", "qualified_as": {"net spin moment": "in its own antiferromagnetic order"}, "caution": "Some of these results are doubtful; see the notes after them.", "values": {"magnetic order": "antiferromagnetic", "net spin moment": 0.0, "spin moment of Mn": 3.9}, "vCPU_hours": 4.3, "longest_run": "Our DFT code, PBE+D3 single point with band energies (46 atoms, 5×5×5 k-mesh, bands at 71 k-points, spin-polarised): 2.4 min on 16 vCPUs (AMD EPYC)"}, {"method": "rev-vdW-DF2", "program": "VASP 6.6.1", "qualified_as": {"net spin moment": "in its own antiferromagnetic order"}, "values": {"magnetic order": "antiferromagnetic", "net spin moment": 0.0, "spin moment of Mn": 3.91}}, {"method": "revPBE+D3", "program": "our DFT code", "qualified_as": {"net spin moment": "in its own antiferromagnetic order"}, "caution": "Some of these results are doubtful; see the notes after them.", "values": {"magnetic order": "antiferromagnetic", "net spin moment": 0.0, "spin moment of Mn": 3.92}, "vCPU_hours": 4.2, "longest_run": "Our DFT code, revPBE+D3 single point with band energies (46 atoms, 5×5×5 k-mesh, bands at 71 k-points, spin-polarised): 3.1 min on 16 vCPUs (Intel Xeon)"}, {"method": "rVV10", "program": "VASP 6.6.1", "qualified_as": {"net spin moment": "in its own antiferromagnetic order"}, "values": {"magnetic order": "antiferromagnetic", "net spin moment": 0.0, "spin moment of Mn": 3.91}}, {"method": "vdW-DF-cx", "program": "VASP 6.6.1", "qualified_as": {"net spin moment": "in its own antiferromagnetic order"}, "values": {"magnetic order": "antiferromagnetic", "net spin moment": 0.0, "spin moment of Mn": 3.9}}, {"method": "vdW-DF2", "program": "VASP 6.6.1", "qualified_as": {"net spin moment": "in its own antiferromagnetic order"}, "values": {"magnetic order": "antiferromagnetic", "net spin moment": 0.0, "spin moment of Mn": 3.98}}, {"method": "vdW-DF3-opt2", "program": "VASP 6.6.1", "qualified_as": {"net spin moment": "in its own antiferromagnetic order"}, "values": {"magnetic order": "antiferromagnetic", "net spin moment": 0.0, "spin moment of Mn": 3.9}}], "meta-GGAs": [{"method": "LAK", "program": "VASP 6.6.1", "qualified_as": {"net spin moment": "in its own antiferromagnetic order"}, "values": {"magnetic order": "antiferromagnetic", "net spin moment": 0.0, "spin moment of Mn": 4.09}}, {"method": "MS2", "program": "VASP 6.6.1", "qualified_as": {"net spin moment": "in its own antiferromagnetic order"}, "values": {"magnetic order": "antiferromagnetic", "net spin moment": 0.0, "spin moment of Mn": 4.0}}, {"method": "revTPSS", "program": "VASP 6.6.1", "qualified_as": {"net spin moment": "in its own antiferromagnetic order"}, "values": {"magnetic order": "antiferromagnetic", "net spin moment": 0.0, "spin moment of Mn": 3.97}}, {"method": "r²SCAN", "program": "our DFT code", "qualified_as": {"net spin moment": "in its own antiferromagnetic order"}, "values": {"magnetic order": "antiferromagnetic", "net spin moment": 0.0, "spin moment of Mn": 4.04}, "vCPU_hours": 4.8, "longest_run": "Our DFT code, r²SCAN single point with band energies (46 atoms, 5×5×5 k-mesh, bands at 71 k-points, spin-polarised): 3.2 min on 16 vCPUs (Intel Xeon)"}, {"method": "r²SCAN", "program": "VASP 6.6.1", "qualified_as": {"net spin moment": "in its own antiferromagnetic order"}, "values": {"magnetic order": "antiferromagnetic", "net spin moment": 0.0, "spin moment of Mn": 4.05}}, {"method": "r²SCAN+D3", "program": "our DFT code", "qualified_as": {"net spin moment": "in its own antiferromagnetic order"}, "caution": "Some of these results are doubtful; see the notes after them.", "values": {"magnetic order": "antiferromagnetic", "net spin moment": 0.0, "spin moment of Mn": 4.02}, "vCPU_hours": 4.7, "longest_run": "Our DFT code, r²SCAN+D3 single point with band energies (46 atoms, 5×5×5 k-mesh, bands at 71 k-points, spin-polarised): 4.0 min on 16 vCPUs (AMD EPYC)"}, {"method": "r²SCAN+D4", "program": "our DFT code", "qualified_as": {"net spin moment": "in its own antiferromagnetic order"}, "values": {"magnetic order": "antiferromagnetic", "net spin moment": 0.0, "spin moment of Mn": 4.03}, "vCPU_hours": 4.1, "longest_run": "Our DFT code, r²SCAN+D4 single point with band energies (46 atoms, 5×5×5 k-mesh, bands at 71 k-points, spin-polarised): 2.4 min on 16 vCPUs (Intel Xeon)"}, {"method": "r²SCAN+rVV10", "program": "our DFT code", "qualified_as": {"net spin moment": "in its own antiferromagnetic order"}, "values": {"magnetic order": "antiferromagnetic", "net spin moment": 0.0, "spin moment of Mn": 4.02}, "vCPU_hours": 4.7, "longest_run": "Our DFT code, r²SCAN+rVV10 single point with band energies (46 atoms, 5×5×5 k-mesh, bands at 26 k-points, spin-polarised): 2.0 min on 16 vCPUs (Intel Xeon)"}, {"method": "SCAN", "program": "VASP 6.6.1", "qualified_as": {"net spin moment": "in its own antiferromagnetic order"}, "values": {"magnetic order": "antiferromagnetic", "net spin moment": 0.0, "spin moment of Mn": 4.03}}], "functionals with a Hubbard U": [{"method": "PBE+U", "program": "our DFT code", "qualified_as": {"net spin moment": "in its own antiferromagnetic order"}, "values": {"magnetic order": "antiferromagnetic", "net spin moment": 0.0, "spin moment of Mn": 4.13}, "vCPU_hours": 4.5, "longest_run": "Our DFT code, PBE+U single point with band energies (46 atoms, 5×5×5 k-mesh, bands at 71 k-points, spin-polarised): 2.7 min on 16 vCPUs (Intel Xeon)"}, {"method": "r²SCAN+U", "program": "our DFT code", "qualified_as": {"net spin moment": "in its own antiferromagnetic order"}, "values": {"magnetic order": "antiferromagnetic", "net spin moment": 0.0, "spin moment of Mn": 4.11}, "vCPU_hours": 4.7, "longest_run": "Our DFT code, r²SCAN+U single point (46 atoms, 5×5×5 k-mesh, spin-polarised): 2.9 min on 16 vCPUs (Intel Xeon)"}], "hybrid functionals": [{"method": "B3LYP", "program": "our DFT code", "qualified_as": {"net spin moment": "in its own antiferromagnetic order"}, "values": {"magnetic order": "antiferromagnetic", "net spin moment": 0.0, "spin moment of Mn": 4.1}, "vCPU_hours": 11, "longest_run": "Our DFT code, B3LYP single point (46 atoms, 2×2×2 k-mesh, spin-polarised): 11 min on 16 vCPUs (Intel Xeon)"}, {"method": "HSE06", "program": "our DFT code", "qualified_as": {"net spin moment": "in its own antiferromagnetic order"}, "values": {"magnetic order": "antiferromagnetic", "net spin moment": 0.0, "spin moment of Mn": 4.11}, "vCPU_hours": 9.7, "longest_run": "Our DFT code, HSE06 single point (46 atoms, 2×2×2 k-mesh, spin-polarised): 4.5 min on 16 vCPUs (AMD EPYC)"}, {"method": "HSE06+D3", "program": "our DFT code", "qualified_as": {"net spin moment": "in its own antiferromagnetic order"}, "caution": "Some of these results are doubtful; see the notes after them.", "values": {"magnetic order": "antiferromagnetic", "net spin moment": 0.0, "spin moment of Mn": 4.08}, "vCPU_hours": 9.1, "longest_run": "Our DFT code, HSE06+D3 single point (46 atoms, 2×2×2 k-mesh, spin-polarised): 5.3 min on 16 vCPUs (Intel Xeon)"}, {"method": "HSEsol", "program": "our DFT code", "qualified_as": {"net spin moment": "in its own antiferromagnetic order"}, "values": {"magnetic order": "antiferromagnetic", "net spin moment": 0.0, "spin moment of Mn": 4.07}, "vCPU_hours": 19, "longest_run": "Our DFT code, HSEsol relaxation (46 atoms, 2×2×2 k-mesh, spin-polarised, 4 steps): 19 min on 16 vCPUs (Intel Xeon)"}, {"method": "PBE0", "program": "our DFT code", "qualified_as": {"net spin moment": "in its own antiferromagnetic order"}, "values": {"magnetic order": "antiferromagnetic", "net spin moment": 0.0, "spin moment of Mn": 4.11}, "vCPU_hours": 9.7, "longest_run": "Our DFT code, PBE0 single point (46 atoms, 2×2×2 k-mesh, spin-polarised): 7.2 min on 16 vCPUs (AMD EPYC)"}, {"method": "r²SCAN0", "program": "our DFT code", "qualified_as": {"net spin moment": "in its own antiferromagnetic order"}, "values": {"magnetic order": "antiferromagnetic", "net spin moment": 0.0, "spin moment of Mn": 4.15}, "vCPU_hours": 9.2, "longest_run": "Our DFT code, r²SCAN0 single point (46 atoms, 2×2×2 k-mesh, spin-polarised): 6.0 min on 16 vCPUs (Intel Xeon)"}, {"method": "r²SCANh", "program": "our DFT code", "qualified_as": {"net spin moment": "in its own antiferromagnetic order"}, "values": {"magnetic order": "antiferromagnetic", "net spin moment": 0.0, "spin moment of Mn": 4.09}, "vCPU_hours": 9.8, "longest_run": "Our DFT code, r²SCANh single point (46 atoms, 2×2×2 k-mesh, spin-polarised): 8.7 min on 16 vCPUs (Intel Xeon)"}]}, "without_a_value": [{"methods": ["OFR2 in VASP"], "why": "Our set-up doesn't run it."}], "notes_on_the_results": {"notes_on_several_methods": [{"methods": ["PBE+D3", "revPBE+D3", "r²SCAN+D3", "HSE06+D3"], "note": "D3's coefficients change steeply with this crystal's size, which may have given it a false cell, energy, modulus or magnetic order."}]}}